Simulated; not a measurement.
{"formula": "Ag2MgSiS4", "space_group": "I-4", "property": "point defect", "of": {"defect": "Dy on Ag's site", "site": ["Ag", "2c", 0, 0.5, 0.25]}, "method": {"name": "r²SCAN supercell at one k-point, searched from several starting structures in PBEsol, corrected for its size, and set against HSE06's band edges, with the 4f electrons of Dy held in the core, as many as Dy³⁺ has", "program": "VASP 6.6.1, with our DFT code for the band edges and the permittivity, and pydefect 0.10.1 for the correction", "known_error": "This sort of defect wasn't checked systematically, but donors' levels deeper than 0.1 eV were 0.4 eV from measured ones on average, and anion vacancies' 0.6 eV; any level at which the 4f shell of Dy gains or loses an electron is missing, and so is any charge that needs one; formation energies were 0.5 eV off for Schottky and Frenkel pairs, nearly all in halides, and a like calculation of neutral oxygen vacancies was 0.8 eV off."}, "notes": ["The remaining notes are on the crystal's structure and ground state.", "r²SCAN puts Cu's and Ag's filled d levels too high, so such a compound's gap is typically 0.6 to 1.1 eV too narrow, and can close."], "caution": "Some of these results are doubtful; see the notes after them.", "structure": {"cell": {"a": 5.714, "c": 10.617}, "sites": [["Ag", "2a", 0, 0, 0], ["Ag", "2c", 0, 0.5, 0.25], ["Mg", "2b", 0, 0, 0.5], ["Si", "2d", 0, 0.5, 0.75], ["S", "8g", 0.2088, 0.276, 0.6348]], "relaxed_in": "r²SCAN", "starting_structure": "a calculated one from the Alexandria database"}, "values": {"host_band_gap_eV": 2.93, "stable_charges": [2, 1, 0], "further_charges_may_be_stable": true, "transition_levels": [{"charges": "+2/+1", "above_valence_band_eV": 1.94, "below_conduction_band_eV": 0.99}, {"charges": "+1/0", "above_valence_band_eV": 2.55, "below_conduction_band_eV": 0.38}], "formation_energy_with_fermi_level_at_valence_band_top_eV": {"+2": -0.06, "+1": 1.89, "0": 4.43}, "formation_energy_with_fermi_level_in_mid_gap_eV": 2.87, "growth_for_these_energies": {"favours_the_defect": "most", "chemical_potentials_from_elements_at_0_K_eV": {"Dy": -5.24, "Ag": 0.0}, "in_equilibrium_with": ["the phases into which the crystal would decompose, in its place", "elemental Ag", "solid Ag₁₀Si₃S₁₁ from the Materials Project", "solid Ag₈SiS₆ from the Materials Project", "solid Dy₄Si₃S₁₂ from the Materials Project"]}, "unpaired_electrons_outside_4f_shells": {"+2": 0, "+1": 1, "0": 0}, "capture_of_a_carrier": {"charge_before": 1, "captures": "hole", "zero_phonon_line_eV": 1.94, "relaxation_energy_eV": 0.2, "mean_phonon_energy_meV": 38, "huang_rhys_factor": 5.3, "classical_barrier_to_nonradiative_capture_eV": 3.78, "emission_peak_if_radiative_eV": 1.74, "emission_width_at_300_K_eV": 0.26}}, "ground_state": {"method": "r²SCAN", "program": "our DFT code", "energy_above_hull_meV_per_atom": 6, "magnetic_order": "none"}, "notes_on_the_results": {"notes": ["Charges from +2 to 0 were calculated, in a supercell of 48 atoms whose images lie 10.5 Å apart. There, at one mean-value k-point, away from Γ, VASP relaxed 14 defect structures with PBEsol, and then, with r²SCAN, the best at each charge that the defect held. A relaxation stops, often at its first step in the second functional, once it is predicted to gain under 4 meV more in the first or 8 meV in the second, and that gain is counted. One that runs out of steps may have up to 50 meV left. The size correction (after Kumagai and Oba) uses a static permittivity of 7.3 to 7.9 by axis. Of two sites it is on the one that is lowest at a charge of +2, by 0.09 eV in PBEsol. Its other charges were started only there, and on another site its levels may differ.", "Aligned by the mean electrostatic potential, HSE06's valence-band top lies 0.53 eV below r²SCAN's, and its conduction-band bottom 0.16 eV above r²SCAN's, whose gap is 2.24 eV with the supercell's settings. Unless it is said below, a deep level stays put while those edges move, so its depth changes by that edge's shift.", "At a charge of +2, it has 4 S at 2.62 Å, where Ag had 4 S at 2.60 Å. At a charge of +1, with one unpaired electron and 71% of the atoms' spin on one Dy, it has 4 S at 2.65 Å, where Ag had 4 S at 2.60 Å. At a charge of 0, it has 4 S at 2.63 to 2.74 Å and 1 Ag at 2.85 Å, where Ag had 4 S at 2.60 Å, and lies 0.3 Å off the site, and one Ag atom has moved 1.3 Å towards the defect's site.", "These energies put the crystal 6 meV per atom above its competing phases of other formulas, which is within the functional's error, so it is taken as level with them, which narrows the chemical potentials' range or fixes them.", "At a charge of +1 the defect can capture a hole from the valence-band top, which frees 1.94 eV. The atoms then move, by 2.0 amu^½ Å in mass-weighted distance, and give 0.20 eV to phonons, so the emission peaks at 1.74 eV. Of that relaxation, 0.11 eV is the correction for the cell's size, mostly for the ions' polarisation beyond it. The motion and its forces are only those within the cell. By the forces that set off that motion, the phonons' mean energy is 38 meV, and so the Huang–Rhys factor is 5.3. That makes the band 0.20 eV wide at half its height in the cold, and 0.26 eV at 300 K. The two states' parabolas cross 3.8 eV up, which is the classical barrier to capture without light. Any error in HSE06's gap passes into these energies. Stiff modes rule the phonons' mean energy, so the Huang–Rhys factor is a lower bound. This isn't the light of a transition within Dy's own d or f shells, which wasn't calculated. In our tests in GaN, this method's emission peaks were 0.15 to 0.9 eV too low.", "The 4f electrons of Dy are held in the core, so any band edge, level or trapping that they would bring is left out. No run was made at a negative charge, since the search stops where PBEsol shows no level of the defect's own for more electrons, so such a state isn't ruled out.", "With the Fermi level less than 0.03 eV above the valence-band top its energy is below zero, so it would form until it had pushed the Fermi level back.", "Only the nearest neighbours are listed, so longer bonds may be left out. HSE06 often makes so wide a gap too narrow, by a few tenths of an eV or, in the widest, by over 2 eV, so levels may lie further from one edge or both than is given, and one just inside the true gap may be missed. The edges' error also passes into the formation energies of charged states, and of those with a shallow or localised carrier."]}, "run_times": {"this_property": ["Our DFT code, r²SCAN single point (8 atoms, 4×4×4 k-mesh): 7 s on 4 vCPUs (Intel Xeon).", "Our DFT code, HSE06 single point with band energies (8 atoms, 4×4×4 k-mesh, bands at 1 k-point): 26 s on 16 vCPUs (Intel Xeon).", "Our DFT code, r²SCAN single point with band energies (8 atoms, 5×5×5 k-mesh, bands at 4 k-points): 6 s on 4 vCPUs (Intel Xeon).", "Our DFT code, r²SCAN DFPT Γ-point phonons, permittivity and Born charges with their ground state (8 atoms, 5×5×5 k-mesh, further k-points of its own for the field's response): 38 s on 16 vCPUs (Intel Xeon).", "pydefect, finite-size charge corrections, 12 runs: 2 to 4 s each on 4 vCPUs (AMD EPYC), summing to 34 s.", "Its runs, timed or not, include those on the perfect crystal, and any on an element, but not those behind its hull of competing phases."]}}